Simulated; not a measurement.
{"formula": "Rb2BaBi2O7", "space_group": "I4/mmm", "property": "relaxed structure and formation energy", "method": {"name": "r²SCAN", "program": "dft", "known_error": "On oxides and halides in our tests, it missed measured formation enthalpies by 0.07 eV per atom and volumes by 1% on average. Its competing phases and elements may have used any of our builds. Put on one zero, their energies agreed within 0.13 meV per atom in nine of ten, but about one magnetic run in fifty ended in another state."}, "notes": ["A learned potential took the relaxation's first steps, and DFT finished it. No distortion of lower symmetry was looked for, except any that an order of spins or orbitals brings, so the crystal may be unstable against one.", "The values with spin–orbit coupling rest on a further run, with no atom moved. All the others leave it out. In our tests on four compounds of Pb, formation energies lay 0.12 eV per atom below measured enthalpies on average without the coupling, and 0.03 below with it.", "The hull is built from a list of measured and predicted phases of these elements, in the same method. Most of those were relaxed by a learned potential and then loosely by DFT, which in a few left the potential's cell as it was.", "Without spin–orbit coupling, which lowers free atoms of Tl, Pb, Bi and Po, the cohesive energy is too high.", "A label such as O1 counts that element's sites, in the structure's order.", "The formation energy is relative to bcc Rb, bcc Ba, rhombohedral Bi and O₂ molecules.", "Our list of phases has no other structure of this formula, so none was compared."], "caution": "Some of these results are doubtful; see the notes after them.", "values": {"formation_energy_eV_per_atom": -1.586, "energy_above_hull_meV_per_atom": 1, "cohesive_energy_eV_per_atom": 3.92, "band_gap_eV": 0.0, "states_at_fermi_level_per_eV_per_atom": null, "unenhanced_sommerfeld_coefficient_mJ_per_K2_per_mol_of_atoms": null, "density_g_per_cm3": 6.81, "volume_Å3_per_atom": 17.03, "magnetic_order": "none", "formation_energy_with_spin_orbit_eV_per_atom": -1.508, "band_gap_with_spin_orbit_eV": 0.0, "states_at_fermi_level_with_spin_orbit_per_eV_per_atom": null, "dimensions_of_bonding": 3, "is_polar": false, "nearest_neighbours_Å": {"Bi–O": 2.0, "Rb–O": 2.81, "Ba–O": 2.86}, "neighbours": {"Rb": "9 O (1 at 2.81, 4 at 3.01 and 4 at 3.23 Å)", "Ba": "12 O (8 at 2.86 and 4 at 3.00 Å) [BaO₁₂ cuboctahedron]", "Bi": "6 O (1 at 2.00, 4 at 2.14 and 1 at 2.17 Å) [BiO₆ octahedron, angles 83 to 97°]", "O1": "2 Bi at 2.17 Å (180° apart) and 4 Ba at 3.00 Å", "O2": "1 Bi at 2.00 Å and 5 Rb (1 at 2.81 and 4 at 3.01 Å)", "O3": "2 Bi at 2.14 Å (166° apart), 2 Ba at 2.86 Å and 2 Rb at 3.23 Å"}, "shortest_distances_of_other_pairs_Å": {"Ba–Bi": 3.71, "Rb–Bi": 3.71, "Rb–Rb": 4.0}, "lowest_mixture_of_other_formulas": [{"formula": "RbBaBiO4", "space_group": "I4mm", "share_of_atoms": 0.583, "formation_energy_eV_per_atom": -1.817, "structure_is_by_analogy": true}, {"formula": "RbBiO3", "space_group": "R-3", "share_of_atoms": 0.417, "formation_energy_eV_per_atom": -1.264, "structure_is_by_analogy": true}], "energy_above_that_mixture_meV_per_atom": 1}, "structure": {"cell": {"a": 4.247, "c": 22.662}, "sites": [["Rb", "4e", 0, 0, 0.1918], ["Ba", "2a", 0, 0, 0], ["Bi", "4e", 0, 0, 0.4042], ["O", "2b", 0, 0, 0.5], ["O", "4e", 0, 0, 0.3159], ["O", "8g", 0, 0.5, 0.0845]], "relaxed_in": "r²SCAN", "before_relaxation": {"source": "a calculated one from the Alexandria database", "space_group": "I4/mmm", "cell": {"a": 4.328, "c": 23.165}, "sites": [["Rb", "4e", 0, 0, 0.192], ["Ba", "2a", 0, 0, 0], ["Bi", "4e", 0, 0, 0.4034], ["O", "2b", 0, 0, 0.5], ["O", "4e", 0, 0, 0.3151], ["O", "8g", 0, 0.5, 0.0828]]}}, "notes_on_the_results": {"notes": ["Through its 12 O, Ba shares faces with 4 Ba and 8 Bi, and corners with 4 Ba. Through its 6 O, Bi shares faces with 4 Ba, and corners with 5 Bi (Bi–O–Bi 166 to 180°). That count leaves out Rb.", "The relaxed crystal is itself among the listed phases, one from Alexandria.", "No moments survive from a start with parallel spins.", "It has no gap, as the valence and conduction bands overlap, by at least 0.27 eV.", "With spin–orbit coupling it has no gap, as the valence and conduction bands overlap by at least 0.26 eV. Without it there is none, as they overlap by at least 0.27 eV. The two overlaps come from different k-points, so a change in them needn't all be the coupling's.", "Its bands, in r²SCAN, touch or overlap only slightly, and that functional can close a real gap.", "No value is given for the states at the Fermi level or the Sommerfeld coefficient, since the states vary too steeply with energy there for an average to describe them."]}, "run_times": {"relaxation_and_ground_state": ["The learned potential PET-MAD, first guess at the structure, which DFT may not use (12 atoms): 19 s on 4 vCPUs (AMD EPYC).", "r²SCAN single point, 4 runs (12 atoms): from 9 s (100 k-points, light settings) to 23 s (512 k-points) on 4 vCPUs (Intel Xeon), summing to 69 s.", "r²SCAN relaxation (12 atoms, 243 k-points, 5 steps): 9 s on 16 vCPUs (Intel Xeon).", "r²SCAN single point with band energies, 2 runs (12 atoms, 243 k-points): 10 s (bands at 346 k-points) and 15 s (bands at 106 k-points) on 16 vCPUs (Intel Xeon).", "r²SCAN single point with band energies (12 atoms, 243 k-points, bands at 7 k-points): 13 s on 4 vCPUs (Intel Xeon).", "r²SCAN single point with density of states (12 atoms, 147 k-points, 1,176-point k-mesh for the density of states): 12 s on 16 vCPUs (Intel Xeon).", "r²SCAN+SOC single point with density of states (12 atoms, 147 k-points, 1,176-point k-mesh for the density of states): 39 s on 16 vCPUs (Intel Xeon).", "r²SCAN+SOC single point with band energies (12 atoms, 147 k-points, bands at 9 k-points): 16 s on 16 vCPUs (Intel Xeon).", "Together these used 34 vCPU-minutes."]}}